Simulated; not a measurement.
{"formula": "NaTlCuCl6", "space_group": "C2", "property": "relaxed structure and formation energy", "method": {"name": "r²SCAN+rVV10", "program": "dft"}, "notes": ["A learned potential took the relaxation's first steps, and DFT finished it. No distortion of lower symmetry was looked for, except any that an order of spins or orbitals brings, so the crystal may be unstable against one.", "The values with spin–orbit coupling rest on a further run, with no atom moved and the spins started along c. All the others leave it out.", "The hull is built from a list of measured and predicted phases of these elements, in the same method. Most of those were relaxed by a learned potential and then loosely by DFT, which in a few left the potential's cell as it was.", "In our tests the cohesive energies of 22 transition metals missed by 0.4 eV per atom on average, and a compound carries its elements' errors in proportion.", "Without spin–orbit coupling, which lowers free atoms of Tl, Pb, Bi and Po, the cohesive energy is too high.", "A label such as Cl1 counts that element's sites, in the structure's order.", "The formation energy is relative to bcc Na, hcp Tl, fcc Cu and Cl₂ molecules.", "Our list of phases has no other structure of this formula, so none was compared.", "r²SCAN binds monovalent Cu in halides too weakly against divalent Cu and the metal, by 0.3 to 0.5 eV for each Cu atom in our tests against measurement. So it makes the real CuCl, CuBr and CuI unstable, and halides with less Cu too stable.", "Its gap is called direct or indirect in the zone of the magnetic cell, which is twice as large as the crystal's primitive cell and folds its bands.", "Without a U, the gap in r²SCAN+rVV10 of a compound with moments on an open d shell can be several times too narrow.", "r²SCAN+rVV10 can choose the wrong magnetic order, or give one to a crystal that really has none."], "caution": "Some of these results are doubtful; see the notes after them.", "values": {"formation_energy_eV_per_atom": -1.146, "energy_above_hull_meV_per_atom": 17, "cohesive_energy_eV_per_atom": 2.87, "band_gap_eV": 1.03, "gap_is_direct": true, "least_direct_gap_eV": 1.03, "density_g_per_cm3": 3.84, "volume_Å3_per_atom": 24.19, "magnetic_order": "antiferromagnetic", "kind_of_order_is_decided_in_this_method": true, "net_moment_μB_per_formula_unit": 0.0, "formation_energy_with_spin_orbit_eV_per_atom": -1.136, "band_gap_with_spin_orbit_eV": 1.02, "dimensions_of_bonding": 3, "is_polar": true, "nearest_neighbours_Å": {"Cu–Cl": 2.31, "Tl–Cl": 2.5, "Na–Cl": 2.76}, "neighbours": {"Na": "6 Cl (2 at 2.76, 2 at 2.81 and 2 at 2.85 Å) [NaCl₆ octahedron, angles 81 to 97°]", "Tl": "6 Cl (2 at 2.50, 2 at 2.62 and 2 at 2.69 Å) [TlCl₆ octahedron, angles 77 to 101°]", "Cu": "6 Cl (2 at 2.31, 2 at 2.32 and 2 at 2.74 Å) [CuCl₆ octahedron, uneven bonds, angles 87 to 94°]", "Cl1": "1 Cu at 2.32 Å, 1 Tl at 2.62 Å and 1 Na at 2.85 Å", "Cl2": "1 Cu at 2.31 Å, 1 Tl at 2.69 Å and 1 Na at 2.81 Å", "Cl3": "1 Tl at 2.50 Å, 1 Cu at 2.74 Å and 1 Na at 2.76 Å"}, "shortest_distances_of_other_pairs_Å": {"Tl–Cu": 3.7}, "lowest_mixture_of_other_formulas": [{"formula": "Na3TlCl6", "space_group": "P-31c", "share_of_atoms": 0.37, "formation_energy_eV_per_atom": -1.665, "structure_is_by_analogy": true}, {"formula": "CuCl2", "space_group": "C2/m", "share_of_atoms": 0.333, "formation_energy_eV_per_atom": -0.804, "structure_is_from": "the Materials Project"}, {"formula": "TlCl3", "space_group": "C2/m", "share_of_atoms": 0.296, "formation_energy_eV_per_atom": -0.939, "structure_is_from": "the Materials Project"}], "energy_above_that_mixture_meV_per_atom": 17}, "structure": {"cell": {"a": 6.732, "b": 10.672, "c": 6.075, "beta": 94.03}, "sites": [["Na", "2a", 0, 0, 0], ["Tl", "2b", 0, 0.6706, 0.5], ["Cu", "2b", 0, 0.3239, 0.5], ["Cl", "4c", 0.1361, 0.4783, 0.7335], ["Cl", "4c", 0.1642, 0.1736, 0.7162], ["Cl", "4c", 0.1832, 0.8194, 0.7604]], "relaxed_in": "r²SCAN+rVV10", "before_relaxation": {"source": "a calculated one from the Alexandria database", "space_group": "P312", "cell": {"a": 6.549, "c": 6.27}, "sites": [["Na", "1a", 0, 0, 0], ["Tl", "1d", "1/3", "2/3", 0.5], ["Cu", "1f", "2/3", "1/3", 0.5], ["Cl", "6l", 0.3714, 0.0206, 0.7297]]}}, "notes_on_the_results": {"notes": ["The crystal's relaxation began in space group P312 with 9 atoms in the primitive cell, and didn't keep that symmetry.", "Through its 6 Cl, Na shares corners with 6 Tl and 6 Cu. Through its 6 Cl, Tl shares edges with 3 Cu, and corners with 6 Na. Through its 6 Cl, Cu shares edges with 3 Tl, and corners with 6 Na."], "on_the_method": {"known_error": "On compounds with a large volume per atom in our tests, it missed measured formation enthalpies by 0.06 eV per atom and volumes by 1.7% on average. Its competing phases and elements may have used any of our builds. Put on one zero, their energies agreed within 0.13 meV per atom in nine of ten, but about one magnetic run in fifty ended in another state."}}, "run_times": {"relaxation_and_ground_state": ["The learned potential PET-MAD, first guess at the structure, which DFT may not use (9 atoms): 10 s on 4 vCPUs (AMD EPYC).", "r²SCAN+rVV10 single point, 7 runs (9 atoms): from 9 s (150 k-points, light settings) to 42 s (96 k-points, spin-polarised, light settings) on 4 vCPUs (Intel Xeon), summing to 3.0 min.", "r²SCAN+rVV10 single point, 8 runs (spin-polarised): from 8 s (18 atoms, 75 k-points, light settings) to 40 s (18 atoms, 96 k-points, light settings) on 16 vCPUs (Intel Xeon), summing to 3.1 min.", "r²SCAN+rVV10 relaxation, 5 runs (spin-polarised): from 14 s (18 atoms, 24 k-points, 2 steps) to 75 s (18 atoms, 108 k-points, 8 steps) on 16 vCPUs (Intel Xeon), summing to 3.2 min.", "r²SCAN+rVV10 single point with band energies, 3 runs (18 atoms, spin-polarised): from 15 s (18 k-points, bands at 16 k-points) to 67 s (90 k-points, bands at 77 k-points) on 16 vCPUs (Intel Xeon), summing to 1.9 min.", "r²SCAN+rVV10+SOC single point with band energies (18 atoms, 18 k-points, bands at 16 k-points): 60 s on 16 vCPUs (Intel Xeon).", "Together these used 2.7 vCPU-hours."]}}